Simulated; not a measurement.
{"series": "The resistance of the (10-13)[1-210] symmetric tilt boundary in hcp conductors", "what_changes": "the conductor, and with it any crystal structure and the boundary's lowest form, such as which element lies on its plane", "about": "These values are gathered from the members' own records, and the series may have further members that aren't given here. A pair of members is compared in the methods that have both. The methods disagree on it if two put it in opposite orders, each by more than any stated margin, and it's otherwise too close to tell if one is within that margin. Signs are counted likewise. A percentage is null where the mean size is within the margin. Agreement between methods doesn't show that they're right.", "quantities": [{"quantity": "the specific resistance at 300 K, in fΩ m²", "methods_and_checks": [{"for": ["Co (hcp)"], "about": "The resistance leaves out the perfect crystals' ballistic one. In a magnet each spin's resistance is found alone, and the two are combined in parallel. This method missed its lab check. As a share of what measured polycrystals show for each boundary crossed, which is itself uncertain by up to twofold, the median resistance of clean coincidence boundaries was about 90% in Al, 20% in Cu and 20% in Ni. Against less certain measurements it was about 50% in Au and 80% in Mo. Aluminium's coherent twin resisted 9 times as much as in its one measurement, in each of two programs. Earlier studies by this method missed too, as real boundaries in bulk metals resisted more than the calculated ones."}, {"for": ["Hf (hcp)", "Os (hcp)", "Re (hcp)"], "about": "Landauer transmission from plane-wave DFT, in r²SCAN, PBEsol, LAK (the meta-GGA of Lebeda, Aschebrock and Kümmel) and PBEsol+SOC (with spin–orbit coupling), across one flat, ordered boundary that r²SCAN relaxed from potentials' proposals. The resistance leaves out the perfect crystals' ballistic one. This method missed its lab check. As a share of what measured polycrystals show for each boundary crossed, which is itself uncertain by up to twofold, the median resistance of clean coincidence boundaries was about 90% in Al, 20% in Cu and 20% in Ni. Against less certain measurements it was about 50% in Au and 80% in Mo. Aluminium's coherent twin resisted 9 times as much as in its one measurement, in each of two programs. Earlier studies by this method missed too, as real boundaries in bulk metals resisted more than the calculated ones."}, {"for": ["Ru (hcp)", "Zr (hcp)"], "about": "Landauer transmission from plane-wave DFT, in r²SCAN, PBEsol and LAK (the meta-GGA of Lebeda, Aschebrock and Kümmel), across one flat, ordered boundary that r²SCAN relaxed from potentials' proposals. The resistance leaves out the perfect crystals' ballistic one. This method missed its lab check. As a share of what measured polycrystals show for each boundary crossed, which is itself uncertain by up to twofold, the median resistance of clean coincidence boundaries was about 90% in Al, 20% in Cu and 20% in Ni. Against less certain measurements it was about 50% in Au and 80% in Mo. Aluminium's coherent twin resisted 9 times as much as in its one measurement, in each of two programs. Earlier studies by this method missed too, as real boundaries in bulk metals resisted more than the calculated ones."}], "members": [{"member": "Co (hcp)"}, {"member": "Hf (hcp)", "r²SCAN": 2.33, "PBEsol": 2.52, "LAK": 2.11, "PBEsol+SOC": 2.61}, {"member": "Os (hcp)", "note": "In the transmission's longer slab r²SCAN leaves a force of 0.23 eV/Å on a relaxed atom.", "r²SCAN": 0.42, "PBEsol": 0.418, "LAK": 0.431, "PBEsol+SOC": 0.457}, {"member": "Re (hcp)", "r²SCAN": 0.544, "PBEsol": 0.519, "LAK": 0.611, "PBEsol+SOC": 0.823}, {"member": "Ru (hcp)", "note": "In the transmission's longer slab r²SCAN leaves a force of 0.14 eV/Å on a relaxed atom.", "r²SCAN": 0.318, "PBEsol": 0.32, "LAK": 0.318}, {"member": "Zr (hcp)", "r²SCAN": 2.75, "PBEsol": 2.41, "LAK": 3.21}]}]}